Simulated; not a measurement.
{"formula": "MgNi3C", "space_group": "Pm-3m", "property": "surface energy and work function", "of": {"face": "(1 1 1)", "termination": "half a plane of C, with MgNi3 at 1.09 Å beneath it as cut"}, "method": {"name": "r²SCAN on a slab", "program": "dft", "known_error": "In our r²SCAN tests on four faces of Fe and Ni, work functions were 0.25 to 1.0 eV too low, and Fe's mean surface energy matched measurement; other magnets' are untested."}, "notes": ["The slab was started in the crystal's magnetic order, and no other was tried at the face.", "The surface stress is rough: in our test on one face of a metal, it went from 0.8 to 1.9 N/m with the mesh and the thickness.", "The cut leaves half of one plane on each side, and a face that ends in a whole plane can have very different values.", "The cut breaks 24.2 Mg–Ni (2.68 Å), 24.2 Ni–Ni (2.68 Å) and 12.1 Ni–C (1.89 Å) bonds per nm², for the two new faces together.", "The slab is bare and stoichiometric. A learned potential (PET-OMat) chose its cut and starting positions, from which r²SCAN relaxed it. A reconstruction may have been missed, and no other thickness was tried."], "caution": "The crystal's structure or ground state is in some doubt; see the notes after the results.", "values": {"surface_energy_J_per_m2": 1.94, "work_function_eV": 4.7, "tensile_surface_stress_averaged_over_directions_N_per_m": 2.0, "outer_atoms_move_out_from_slab_middle_A": {"C": -0.31}}, "structure": {"cell": {"a": 3.784}, "sites": [["Mg", "1a", 0, 0, 0], ["Ni", "3c", 0, 0.5, 0.5], ["C", "1b", 0.5, 0.5, 0.5]], "relaxed_in": "r²SCAN", "starting_structure": "a calculated one from the Materials Project", "slab": {"atoms": 50, "thickness_A": 10.9, "surface_cell": {"a": 5.35, "b": 9.27, "gamma": 90.0}}}, "ground_state": {"method": "r²SCAN", "program": "dft", "energy_above_hull_meV_per_atom": 53, "magnetic_order": "ferromagnetic", "kind_of_order_is_decided_in_this_method": false}, "notes_on_the_results": {"notes": ["Another cut of this face gives 1.83 J/m², as the mean of its two sides.", "The remaining notes are on the crystal's structure and ground state.", "The magnetic order is undecided, since the lowest states are too close to rank with confidence. DFT often gives a metal weak moments that the real one lacks, so this one's may not be real."]}, "run_times": {"this_property": ["The learned potential PET-OMat, first guess at the structure, which DFT may not use (5 atoms): 8 s on 4 vCPUs (AMD EPYC).", "The learned potential PET-OMat, screening and relaxations of candidate slabs, 3 runs (at most 96 atoms): from 32 s (1 face) to 2.9 min (7 faces) on 16 vCPUs, summing to 4.3 min.", "r²SCAN relaxation in a fixed cell (15 atoms, 100 k-points, spin-polarised, cell with vacuum, 5 steps): 43 s on 4 vCPUs (AMD EPYC 9R45).", "r²SCAN relaxation in a fixed cell, 4 runs (spin-polarised, cell with vacuum): from 47 s (20 atoms, 70 k-points, 6 steps) to 3.5 min (50 atoms, 28 k-points, 8 steps) on 16 vCPUs (AMD EPYC), summing to 8.6 min.", "r²SCAN single point, 5 runs (spin-polarised): from 18 s (5 atoms, 4,050 k-points) to 5.0 min (10 atoms, 1,980 k-points) on 4 vCPUs, summing to 9.3 min.", "r²SCAN single point, 3 runs (spin-polarised, cell with vacuum): from 66 s (20 atoms, 165 k-points) to 3.9 min (50 atoms, 66 k-points) on 16 vCPUs (AMD EPYC), summing to 6.8 min.", "r²SCAN single point (50 atoms, 66 k-points, spin-polarised, cell with vacuum): 10 s on one H100 GPU.", "Together these used 6.0 vCPU-hours and 10 s of an H100.", "These runs were for 5 cuts of its faces together."]}}